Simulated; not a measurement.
{"property": "adsorption energy", "adsorbate": "N2O", "adsorbate_name": "nitrous oxide", "adsorbate_formula": "N2O", "surface": "a free monolayer of WSe₂", "series": ["Adsorption of oxidants on a free monolayer of WSe₂, changing the oxidant", "Adsorption of N2O on layered materials, changing the material"], "definition": "The energy of the slab with one adsorbate, less those of the relaxed clean slab and the free adsorbate, so that a negative one means binding. It has no zero-point, thermal or spin–orbit term.", "method": "Plane-wave PAW DFT, with a dipole correction and Gaussian smearing of 0.01 eV, extrapolated to none. r²SCAN+rVV10 relaxed the slabs at a cutoff of 570 eV with a shifted 2×2 mesh. rev-vdW-DF2, RPBE-D3, HSE06-D3 and ωB97M-V are self-consistent single points on those structures, at 510 eV (570 for ωB97M-V). D3 is the dftd3 library's, with zero damping for RPBE and Becke–Johnson damping for HSE06. The free adsorbate is in a box, at Γ. The DFT code's cutoffs are the middle of a smooth edge, and its single points have its search for lower electronic states. The slab's runs have no spin, and that with the adsorbate was tested for a magnetic state.", "slab": "The sheet has the bulk crystal's lattice, and one atom is held so that it can't drift. Its cell has 32 Se and 16 W, and one adsorbate on one side, which is 0.66 per nm².", "search": "The learned potential PET-MAD with D3 proposed poses from 80 starts and 24 further moves. DFT took a few steps in 10 trials, and went on to relax 2. The search was for the whole molecule, and didn't look for its reactions, whose products may lie much lower. Starts were put in contact, so a barrier may lie between the gas and a structure here.", "known_errors": "Against 9 measured energies of hydrocarbons, N₂ and CO on graphite or graphene, r²SCAN+rVV10 passed our check. It missed them by 0.01 eV on average (3% of their mean), and changes between like cases by 0.02 eV (7%). The other methods' errors in the energies were 6% in rev-vdW-DF2 and 6% in RPBE-D3. No other layered crystal was checked, so this case counts as unchecked. In 76 adsorptions of molecules on silicon and, less often, its oxide and nitride, mostly weak ones, the mean differences from our values corrected to CCSD(T) were 8% (0.05 eV) for r²SCAN+rVV10, 10% for rev-vdW-DF2, 12% for ωB97M-V, 15% for RPBE-D3 and 17% for HSE06-D3. In 70 random cases, two searches that were at least as thorough as this one differed by over 0.05 eV in five (by up to 1.2 eV, or about 50%), and in a sixth only one of them found a minimum with the molecule whole. So a lower structure is missed in a few per cent or more. In 25 cases, 1.3 to 2 times the area moved the energy by 0.02 eV on average (1%), and 0.19 at most. In 27 cases on nine crystalline faces, a slab half as thick again moved it by 0.01 eV on average (1%) and 0.08 at most, but on rutile TiO₂(110) the thickness moved it by up to 0.3 eV (12%).", "adsorption_energy_eV": {"r²SCAN+rVV10": -0.18, "rev-vdW-DF2": -0.15, "RPBE-D3": -0.19, "HSE06-D3": -0.23, "ωB97M-V": -0.2}, "agreement": "The 5 functionals agree on the sign. They span 0.08 eV, or 44% of r²SCAN+rVV10's value.", "in_r²SCAN+rVV10": {"geometry": {"about": "A bond here is a distance within 0.4 Å of the sum of two covalent radii, or 0.3 Å with H.", "binding": "No atom of it is within bonding distance of the surface, and it has no ordinary hydrogen bond.", "pair_that_comes_nearest_to_a_bond_ang": {"adsorbate N to surface Se": 3.55}, "height_of_its_lowest_O_over_the_outermost_Se_ang": 3.02, "its_most_changed_bonds_free_and_adsorbed_ang": {"N–O": [[1.179, 1.18]], "N–N": [[1.126, 1.126]]}, "largest_move_in_the_slab_but_for_H_ang": {"Se": 0.0}, "shortest_distance_to_its_periodic_images_ang": 11.27}, "parts_of_the_energy_eV": {"straining_the_slab": 0.0, "straining_the_adsorbate": 0.0, "joining_the_two_in_those_shapes": -0.18}, "rVV10's_term_within_the_whole_eV": -0.12, "bader_charges_e": {"net_on_the_adsorbate's_atoms": -0.02}, "dipole_of_the_free_adsorbate_debye": 0.12, "shift_of_the_vacuum_level_on_adsorption_eV": -0.02, "vibrations": {"about": "Harmonic and unscaled. The slab is fixed. Modes against the surface are rough, and those under 100 cm⁻¹ aren't listed.", "free_per_cm": [2343, 1338, 617, 616], "adsorbed_per_cm": [2334, 1334, 610, 607], "change_of_zero_point_energy_on_adsorption_eV": 0.01}, "structure": {"about": "In Å, from the slab's nearest atom, with z along the outward normal.", "cell_ang": [[13.2, 0.0, 0.0], [-6.6, 11.431, 0.0], [0.0, 0.0, 20.0]], "adsorbate": ["N 3.54 2.04 3.25", "N 2.56 1.48 3.14", "O 1.55 0.89 3.02"], "nearest_atoms_of_the_slab": ["Se 0.00 0.00 0.00", "Se 1.65 2.86 0.00", "Se 3.30 0.00 0.00", "Se 4.95 2.86 0.00", "W 1.65 0.95 -1.66", "Se 1.65 -2.86 0.00", "Se -1.65 2.86 0.00", "Se 3.30 5.72 0.00", "Se 6.60 0.00 0.00", "W 3.30 3.81 -1.67"]}}, "orbital_levels_from_the_vacuum_eV": {"about": "A thin slab's edges differ from a thick crystal's, and may be those of either face. An empty level within 1.2 eV of the vacuum is left out.", "r²SCAN+rVV10": {"clean_slab_over_the_whole_zone": {"highest_filled": -5.35, "lowest_empty": -3.65}, "free_adsorbate": {"highest_filled": -8.64, "lowest_empty": -1.22}, "clean_slab_on_the_mesh": {"highest_filled": -5.4, "lowest_empty": -3.58}, "with_the_adsorbate_on_the_mesh": {"highest_filled": -5.38, "lowest_empty": -3.56, "shares_of_those_on_the_adsorbate": [0.0, 0.0]}}, "HSE06": {"clean_slab_over_the_whole_zone": {"highest_filled": -5.48, "lowest_empty": -3.44}, "free_adsorbate": {"highest_filled": -9.42}, "clean_slab_on_the_mesh": {"highest_filled": -5.54, "lowest_empty": -3.36}, "with_the_adsorbate_on_the_mesh": {"highest_filled": -5.52, "lowest_empty": -3.34, "shares_of_those_on_the_adsorbate": [0.0, 0.0]}}}, "runs_below": "They are those on the slab with its adsorbate, and any that ran out of memory. The references' had like inputs, and are left out with their warnings. The first steps were stopped after six on purpose, which the DFT code can call a failure.", "run_times": ["search for poses with the learned potential PET-MAD-S 1.6.0 and D3 (51 atoms): 341 s on 16 vCPUs (AMD EPYC).", "r²SCAN+rVV10 first steps from several poses in the DFT code, 3 runs (51 atoms): 574 to 1,267 s each on 8 vCPUs (AMD EPYC, Intel Xeon).", "r²SCAN+rVV10 forces at displaced structures, for vibrations, in the DFT code (51 atoms): 3,265 s on 8 vCPUs (Intel Xeon).", "r²SCAN+rVV10 single point, 2 runs (51 atoms): 670 to 747 s each on 8 vCPUs (AMD EPYC).", "rev-vdW-DF2 and RPBE single points (51 atoms): 56 s on 8 vCPUs (AMD EPYC).", "HSE06 single point (51 atoms): 2,435 s on 8 vCPUs (Intel Xeon).", "run in the DFT code that needed more memory: 2,805 s on 8 vCPUs (AMD EPYC).", "ωB97M-V single point (51 atoms): 3,893 s on 16 vCPUs (Intel Xeon)."]}